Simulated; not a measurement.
{"formula": "La12Ni5Al", "space_group": "Immm", "property": "electric field gradients and quadrupole couplings", "method": {"name": "r²SCAN", "program": "our DFT code", "known_error": "In our tests on 74 crystals, 83 quadrupole couplings of various elements lay typically 10% from the measured ones, and within 25% four times in five, though small ones can be far off."}, "notes": ["The gradients are for atoms at rest. Vzz is the tensor's principal value of largest size. A coupling is the size of eQVzz/h, for the isotope's tabulated quadrupole moment Q (Stone, IAEA, INDC(NDS)-0833, 2021). A site's number counts its element's sites in the structure's order."], "caution": "Some of these results are doubtful; see the notes after them.", "structure": {"cell": {"a": 9.736, "b": 10.064, "c": 10.516}, "sites": [["La", "8l", 0, 0.1851, 0.1987], ["La", "8m", 0.3098, 0, 0.3286], ["La", "8n", 0.3092, 0.1784, 0], ["Ni", "2a", 0, 0, 0], ["Ni", "4g", 0, 0.3661, 0], ["Ni", "4j", 0.5, 0, 0.1281], ["Al", "2c", 0.5, 0.5, 0]], "relaxed_in": "r²SCAN", "starting_structure": "a calculated one from the Alexandria database"}, "values": {"sites": {"La1": {"Vzz_1e21_V_per_m2": -9.39, "asymmetry": 0.39, "isotope": "139La", "quadrupole_coupling_size_MHz": 46.8, "highest_NQR_line_MHz": 9.86}, "La2": {"Vzz_1e21_V_per_m2": -4.65, "asymmetry": 0.17, "isotope": "139La", "quadrupole_coupling_size_MHz": 23.2, "highest_NQR_line_MHz": 4.95}, "La3": {"Vzz_1e21_V_per_m2": -3.76, "asymmetry": 0.9, "isotope": "139La", "quadrupole_coupling_size_MHz": 18.7, "highest_NQR_line_MHz": 3.66}, "Ni1": {"Vzz_1e21_V_per_m2": -9.58, "asymmetry": 0.04, "isotope": "61Ni", "quadrupole_coupling_size_MHz": 37.5, "highest_NQR_line_MHz": 18.8}, "Ni2": {"Vzz_1e21_V_per_m2": 5.9, "asymmetry": 0.55, "isotope": "61Ni", "quadrupole_coupling_size_MHz": 23.1, "highest_NQR_line_MHz": 12.1}, "Ni3": {"Vzz_1e21_V_per_m2": 5.75, "asymmetry": 0.73, "isotope": "61Ni", "quadrupole_coupling_size_MHz": 22.5, "highest_NQR_line_MHz": 12.2}, "Al": {"Vzz_1e21_V_per_m2": 0.53, "asymmetry": 0.57, "Vzz_axis": "along c", "isotope": "27Al", "quadrupole_coupling_size_MHz": 1.9, "highest_NQR_line_MHz": 0.539}}}, "ground_state": {"method": "r²SCAN", "program": "our DFT code", "energy_above_hull_meV_per_atom": 8, "magnetic_order": "none"}, "notes_on_the_results": {"notes": ["By Löwdin's projections, Al's p orbital along the axis of Vzz holds 0.77 electrons, and the two across it 0.83 each on average. These counts move charge from anions to cations, so they compare only between sites with like neighbours, and to about 0.03 electron. In our tests an imbalance of under 0.2 electron followed the gradient poorly.", "The gradient at Ni1, Ni2 and Ni3 is less sure than the known error says. In our repeats of gradients over 0.3 × 10²¹ V/m² that passed our other checks, our DFT code's and VASP's sizes differed by over a quarter at 17 of 48 sites of Ni and 12 of 44 of Ir, against 4% of all others.", "At La1, La2, La3, Ni1, Ni2 and Ni3, a coarser mesh of k-points may change the gradient by up to a quarter, or by 0.04 × 10²¹ V/m² where it is small.", "Where the asymmetry is near 1, Vzz's sign and axis say little."]}, "run_times": {"this_property": ["Our DFT code, r²SCAN single point with electric field gradients, 2 runs (18 atoms): 12 s (192 k-points) and 90 s (384 k-points) on 16 vCPUs.", "Our DFT code, r²SCAN single point (18 atoms, 192 k-points): 87 s on 16 vCPUs (Intel Xeon).", "Together these used 50 vCPU-minutes."]}}